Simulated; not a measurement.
{"formula": "Li8Sm7Ge10", "space_group": "Cmmm", "property": "relaxed structure and formation energy", "method": {"name": "r²SCAN", "program": "our DFT code", "known_error": "On compounds of trivalent lanthanides with 4f in the core in our tests, it missed measured volumes by 1.5% and five formation enthalpies by 0.1 eV per atom on average. Its competing phases and elements may have used any of our builds. Put on one zero, their energies agreed within 0.13 meV per atom in nine of ten, but about one magnetic run in fifty ended in another state."}, "notes": ["A learned potential took the relaxation's first steps, and DFT finished it. No distortion of lower symmetry was looked for, except any that an order of spins or orbitals brings, so the crystal may be unstable against one.", "The hull is built from a list of measured and predicted phases of these elements, in the same method. Most of those were relaxed by a learned potential and then loosely by DFT, which in a few left the potential's cell as it was.", "The states at the Fermi level are averaged over about 0.1 eV.", "A label such as Li1 counts that element's sites, in the structure's order.", "Our list of phases has no other structure of this formula, so none was compared.", "Sm is calculated as trivalent, with its 4f electrons held in the core, so their moment and levels are left out. Its PAW file is pslibrary's, regenerated with an added f projector that was set by agreement with VASP.", "Holding 4f in the core leaves false steps in formation energy from one lanthanide to the next. The energy above the hull mostly cancels these steps. A frozen 4f shell overstates the lanthanides' contraction."], "structure": {"cell": {"a": 6.828, "b": 33.09, "c": 4.373}, "sites": [["Li", "8p", 0.1884, 0.3572, 0], ["Li", "8q", 0.1908, 0.0754, 0.5], ["Sm", "2a", 0, 0, 0], ["Sm", "4i", 0, 0.4428, 0], ["Sm", "4j", 0, 0.161, 0.5], ["Sm", "4j", 0, 0.2796, 0.5], ["Ge", "4h", 0.3146, 0, 0.5], ["Ge", "4i", 0, 0.0938, 0], ["Ge", "4j", 0, 0.3735, 0.5], ["Ge", "8p", 0.1832, 0.2152, 0]], "relaxed_in": "r²SCAN", "before_relaxation": {"source": "a measured one from the Crystallography Open Database", "space_group": "Cmmm", "cell": {"a": 6.815, "b": 33.041, "c": 4.369}, "sites": [["Li", "8p", 0.1883, 0.3571, 0], ["Li", "8q", 0.1913, 0.075, 0.5], ["Sm", "2a", 0, 0, 0], ["Sm", "4i", 0, 0.4429, 0], ["Sm", "4j", 0, 0.161, 0.5], ["Sm", "4j", 0, 0.2792, 0.5], ["Ge", "4h", 0.3144, 0, 0.5], ["Ge", "4i", 0, 0.094, 0], ["Ge", "4j", 0, 0.3735, 0.5], ["Ge", "8p", 0.1833, 0.2152, 0]]}}, "values": {"formation_energy_eV_per_atom": -0.78, "energy_above_hull_meV_per_atom": 0, "band_gap_eV": 0.0, "states_at_fermi_level_per_eV_per_atom": 0.15, "unenhanced_sommerfeld_coefficient_mJ_per_K2_per_mol_of_atoms": 0.35, "density_g_per_cm3": 6.17, "volume_Å3_per_atom": 19.76, "magnetic_order_without_4f_moments": "none", "dimensions_of_bonding": 3, "is_polar": false, "nearest_neighbours_Å": {"Ge–Ge": 2.48, "Li–Ge": 2.55, "Li–Li": 2.57, "Sm–Ge": 3.07, "Li–Sm": 3.1}, "neighbours": {"Li1": "4 Ge (1 at 2.55, 2 at 2.59 and 1 at 2.67 Å), 1 Li at 2.57 Å and 3 Sm at 3.11 Å", "Li2": "1 Li at 2.61 Å, 4 Ge (2 at 2.62, 1 at 2.63 and 1 at 2.70 Å) and 3 Sm (2 at 3.10 and 1 at 3.12 Å)", "Sm1": "6 Ge (4 at 3.07 and 2 at 3.10 Å)", "Sm2": "6 Li (4 at 3.10 and 2 at 3.11 Å), 6 Ge (4 at 3.16 and 2 at 3.17 Å) and 1 Sm at 3.79 Å [2 more Ge at 3.62 Å]", "Sm3": "6 Ge (4 at 3.09 and 2 at 3.12 Å) and 6 Li (4 at 3.11 and 2 at 3.12 Å) [2 more Ge at 3.60 Å]", "Sm4": "9 Ge (4 at 3.08, 1 at 3.11 and 4 at 3.30 Å)", "Ge1": "1 Ge at 2.53 Å, 2 Li at 2.63 Å and 6 Sm (2 at 3.07 and 4 at 3.16 Å)", "Ge2 and Ge3": "6 Li at 2.59 to 2.70 Å and 3 Sm at 3.10 to 3.17 Å [2 more Sm at 3.60 to 3.62 Å]", "Ge4": "2 Ge at 2.48 and 2.50 Å, 1 Li at 2.55 Å and 6 Sm (2 at 3.08, 2 at 3.09 and 2 at 3.30 Å)"}, "lowest_mixture_of_other_formulas": [{"formula": "Li12Sm11Ge16", "space_group": "Immm", "share_of_atoms": 0.78, "formation_energy_eV_per_atom": -0.783, "structure_is_by_analogy": true}, {"formula": "Li4Sm3Ge4", "space_group": "Immm", "share_of_atoms": 0.22, "formation_energy_eV_per_atom": -0.761, "structure_is_from": "the Materials Project"}], "energy_above_that_mixture_meV_per_atom": -1}, "measured": ["Measured at 200 K: a = 6.815 Å, b = 33.041 Å and c = 4.369 Å (Guo et al., Inorganic Chemistry, 2012; COD 4329501). The relaxed volume is 0.4% larger. In the measured cell, the relaxed fractional coordinates put every atom within 0.02 Å of its measured place.", "Measured: volume 19.68 Å³/atom (200 K, diffraction)."], "notes_on_the_results": {"notes": ["The formation energy is relative to bcc Li, rhombohedral Sm and diamond Ge.", "The relaxed crystal is itself among the listed phases, one from the Materials Project, and the Materials Project or the COD lists a sample in its space group.", "No moments survive from a start with parallel spins."]}, "run_times": {"relaxation_and_ground_state": ["The learned potential PET-OMat, first guess at the structure, which DFT may not use (25 atoms): 11 s on 4 vCPUs (AMD EPYC).", "Our DFT code, r²SCAN single point (25 atoms, 32 k-points, spin-polarised): 41 s on 4 vCPUs (AMD EPYC).", "Our DFT code, r²SCAN single point, 3 runs (25 atoms): from 10 s (80 k-points, light settings) to 15 s (192 k-points) on 16 vCPUs (AMD EPYC), summing to 39 s.", "Our DFT code, r²SCAN relaxation (25 atoms, 84 k-points, 5 steps): 24 s on 16 vCPUs (AMD EPYC).", "Our DFT code, r²SCAN single point with band energies (25 atoms, 100 k-points, bands at 94 k-points): 35 s on 16 vCPUs (AMD EPYC).", "Together these used 30 vCPU-minutes."]}}